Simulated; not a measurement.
{"formula": "Sr2ZnSi2O7", "space_group": "P-42_1m", "property": "point defect", "of": {"defect": "N on O's site", "site": ["O", "2c", 0, 0.5, 0.8393]}, "method": {"name": "r²SCAN supercell at one k-point, searched from several starting structures in PBEsol, relaxed in VASP, given its energies by single points in our DFT code, corrected for its size, and set against HSE06's band edges", "program": "VASP 6.6.1 for the supercells' structures, with our DFT code for their energies, our DFT code for the band edges and the permittivity, and pydefect 0.10.1 for the correction", "known_error": "Twenty-four acceptors' levels were 0.26 eV from measured ones on average, and mostly too deep; formation energies were 0.5 eV off for Schottky and Frenkel pairs, nearly all in halides, and a like calculation of neutral oxygen vacancies was 0.8 eV off. All those tests but the oxygen vacancies' had VASP's energies for the supercells, and not our DFT code's. The cells weren't relaxed again in our DFT code, which would usually change the energies only slightly. A capture's relaxation and emission peak are more sensitive to that."}, "notes": ["The remaining notes are on the crystal's structure and ground state.", "The gap in r²SCAN is typically 20 to 30% too narrow, by our tests."], "caution": "Some of these results are doubtful; see the notes after them.", "structure": {"cell": {"a": 8.002, "c": 5.169}, "sites": [["Sr", "4e", 0.1655, 0.6655, 0.4931], ["Zn", "2a", 0, 0, 0], ["Si", "4e", 0.3613, 0.8613, 0.0529], ["O", "2c", 0, 0.5, 0.8393], ["O", "4e", 0.3603, 0.8603, 0.7432], ["O", "8f", 0.0799, 0.1903, 0.8012]], "relaxed_in": "r²SCAN", "starting_structure": "a calculated one from the Materials Project"}, "values": {"host_band_gap_eV": 5.81, "stable_charges": [0, -1], "further_charges_may_be_stable": true, "transition_levels": [{"charges": "0/-1", "above_valence_band_eV": 2.17, "below_conduction_band_eV": 3.65}], "formation_energy_with_fermi_level_at_valence_band_top_eV": {"0": 2.83, "-1": 5.0}, "formation_energy_with_fermi_level_in_mid_gap_eV": 2.09, "growth_for_these_energies": {"favours_the_defect": "most", "chemical_potentials_from_elements_at_0_K_eV": {"N": -1.03, "O": -3.54}, "in_equilibrium_with": ["N₂ gas at 1000 K and 1 bar", "elemental Zn", "solid SrSiO₃ from the Materials Project"]}, "unpaired_electrons": {"0": 1, "-1": 0}, "capture_of_a_carrier": {"charge_before": 0, "captures": "electron", "zero_phonon_line_eV": 3.65, "relaxation_energy_eV": null, "mean_phonon_energy_meV": null, "huang_rhys_factor": null, "classical_barrier_to_nonradiative_capture_eV": null, "emission_peak_if_radiative_eV": null, "emission_width_at_300_K_eV": null}}, "ground_state": {"method": "r²SCAN", "program": "our DFT code", "energy_above_hull_meV_per_atom": 0, "magnetic_order": "none"}, "notes_on_the_results": {"notes": ["Charges from +1 to −1 were calculated, in a supercell of 48 atoms whose images lie 9.5 Å apart. There, at one mean-value k-point, away from Γ, VASP relaxed ten defect structures with PBEsol, and then, with r²SCAN, the best at each charge that the defect held. A relaxation stops, often at its first step in the second functional, once it is predicted to gain under 4 meV more in the first or 8 meV in the second, and that gain is counted. One that runs out of steps may have up to 50 meV left. The size correction (after Kumagai and Oba) uses a static permittivity of 6.9 to 8.8 by axis. Of three sites it is on the one that is lowest at a charge of −1, by 0.46 and 0.85 eV in PBEsol. Its other charges were started only there, and on another site its levels may differ.", "Aligned by the mean electrostatic potential, HSE06's valence-band top lies 0.91 eV below r²SCAN's, and its conduction-band bottom 0.31 eV above r²SCAN's, whose gap is 4.59 eV with the supercell's settings. Unless it is said below, a deep level stays put while those edges move, so its depth changes by that edge's shift.", "The formation energies and levels are from single points in our DFT code with r²SCAN, at the same k-point, on the structures that VASP relaxed: the perfect cell's and the defect's at charges of +1, 0 and −1. The elements' energies are our DFT code's too, as the chemical potentials are. The structures, the spins, the orbitals that decide which states count and the relaxation that follows a capture are VASP's. So are r²SCAN's own gap and band edges above.", "At a charge of −1, it has 2 Si at 1.65 Å and 2 Sr at 2.51 Å, where O had 2 Si at 1.67 Å and 2 Sr at 2.59 Å. At a charge of 0, with one unpaired electron and 63% of the atoms' spin on one N, it has 2 Si at 1.71 Å, where O had 2 Si at 1.67 Å. At a charge of +1, it has 2 Si at 1.70 Å, where O had 2 Si at 1.67 Å.", "At a charge of 0 the defect can capture an electron from the conduction-band bottom, which frees 3.65 eV. The energy that the atoms then give to phonons is too sensitive to the small forces that were left on the initial structure, so it isn't given, and nor is what follows from it. Any error in HSE06's gap passes into these energies.", "At a charge of +1, but for the move of the valence-band top to HSE06's, holes are bound hardly more deeply than in the perfect crystal, if at all, and may lie on the host. So that charge isn't counted. Whether a charge more positive than 0 is stable isn't known, since that turns on an energy that this method can't give.", "These numbers aren't settled, and are only for information. With the Fermi level at the valence-band top, the formation energy came out at 2.63 eV at a charge of +1. Counted from the valence-band top, the runs put the level (+1/0) at 0.21 eV.", "N₂ and O₂ are taken as no richer than at 1000 K and 1 bar, and all else is at 0 K. With the Fermi level less than 0.81 eV below the conduction-band bottom its energy is below zero, so it would form until it had pushed the Fermi level back.", "Only the nearest neighbours are listed, so longer bonds may be left out. HSE06 often makes so wide a gap too narrow, by a few tenths of an eV or, in the widest, by over 2 eV, so levels may lie further from one edge or both than is given, and one just inside the true gap may be missed. The edges' error also passes into the formation energies of charged states, and of those with a shallow or localised carrier."]}, "run_times": {"this_property": ["Our DFT code, r²SCAN single point, 5 runs: from 7 s (24 atoms, 24 k-points) to 59 s (48 atoms, 1 k-point, spin-polarised) on 4 vCPUs, summing to 2.9 min.", "Our DFT code, HSE06 single point (24 atoms, 16 k-points): 37 s on 16 vCPUs (Intel Xeon).", "Our DFT code, r²SCAN single point with band energies (24 atoms, 54 k-points, bands at 4 k-points): 20 s on 4 vCPUs (Intel Xeon).", "Our DFT code, r²SCAN DFPT Γ-point phonons, permittivity and Born charges with their ground state (24 atoms, 24 k-points, further k-points of its own for the field's response): 2.5 min on 4 vCPUs (Intel Xeon 6975P-C).", "pydefect, finite-size charge corrections, 12 runs: 2 to 3 s each on 4 vCPUs (AMD EPYC), summing to 27 s.", "Its runs, timed or not, include those on the perfect crystal, and any on an element, but not those behind its hull of competing phases."]}}